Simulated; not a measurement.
{"formula": "Ti5NbIr2", "space_group": "P-4m2", "property": "magnetic moments under pressure", "method": {"name": "r²SCAN, from cells of slightly less and more volume with the shape and atoms relaxed, at 0 K", "program": "dft", "known_error": "In our tests of r²SCAN on three strongly magnetic metals, the net moment's fall with pressure was within 12% of the measured one in two of them, but three times too small in YFe₂, and in 29 crystals whose d ln m/d ln V was 1 or more, another meta-GGA found no magnetic order in half, and typically differed by a factor of two in the rest."}, "notes": ["The values leave out spin–orbit coupling."], "caution": "The crystal's structure or ground state is in some doubt; see the notes after the results.", "values": {"log_moment_slope_with_log_volume": 1.5, "hydrostatic_bulk_modulus_GPa": 187}, "structure": {"cell": {"a": 5.056, "c": 4.963}, "sites": [["Ti", "1a", 0, 0, 0], ["Ti", "4k", 0.2498, 0.5, 0.2465], ["Nb", "1d", 0, 0, 0.5], ["Ir", "2g", 0, 0.5, 0.7474]], "relaxed_in": "r²SCAN", "starting_structure": "a calculated one from the Open Quantum Materials Database"}, "ground_state": {"method": "r²SCAN", "program": "dft", "energy_above_hull_meV_per_atom": 0, "magnetic_order": "antiferromagnetic", "kind_of_order_is_decided_in_this_method": false}, "notes_on_the_results": {"notes": ["With 2% less and more volume (steps of 0.02 in ln V), and the shape and atoms relaxed, in the same magnetic order, the pressure changes by +3.89 and −3.59 GPa, which is a bulk modulus of 187 GPa. Each 1% of volume changes a by 0.36% and c by 0.28%.", "The integral of the spin density's size, which is 0.22 μB per atom, changes by −2.96% when squeezed and by +3.06% when stretched, so d ln m/d ln V is 1.50.", "The remaining notes are on the crystal's structure and ground state.", "The magnetic order is undecided, since the lowest states are too close to rank with confidence. DFT often gives a metal weak moments that the real one lacks, so this one's may not be real."]}, "run_times": {"this_property": ["r²SCAN relaxation in a fixed cell, 5 runs (16 atoms, 384 k-points, spin-polarised): from 21 s (1 step) to 2.0 min (4 steps) on 16 vCPUs, summing to 7.2 min."]}}